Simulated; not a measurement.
{"formula": "SrZnSbH", "space_group": "P4/nmm", "property": "band gap", "method": {"name": "HSE06, without phonons or spin–orbit coupling, but for the values that name the coupling", "program": "dft", "known_error": "In our tests on 27 semiconductors to which it gave under 1 eV, HSE06 missed the measured gap by 0.2 eV on average."}, "notes": ["The change that spin–orbit coupling makes to the gap is from HSE06 made self-consistent with it.", "The gap with the coupling is the one to compare with measurement.", "In our tests on 16 gaps under 4 eV, HSE06 with the coupling was 0.2 eV narrower than measured on average, and it can be 1 eV narrower in an ionic crystal."], "caution": "Some of these results are doubtful; see the notes after them.", "structure": {"origin_choice": 2, "cell": {"a": 4.331, "c": 9.157}, "sites": [["Sr", "2c", 0.25, 0.25, 0.3615], ["Zn", "2a", 0.75, 0.25, 0], ["Sb", "2c", 0.25, 0.25, 0.8173], ["H", "2b", 0.75, 0.25, 0.5]], "relaxed_in": "r²SCAN", "starting_structure": "a calculated one, made by putting other elements into a structure from the Materials Project or the Crystallography Open Database and relaxing it with the learned potential PET-OMat"}, "values": {"band_gap_eV": 0.4, "gap_type": "direct", "valence_top_at": "Z", "conduction_bottom_at": "Z", "least_direct_gap_eV": 0.4, "band_gap_with_spin_orbit_eV": 0.17, "least_direct_gap_with_spin_orbit_eV": 0.17}, "ground_state": {"method": "r²SCAN", "program": "dft", "energy_above_hull_meV_per_atom": 94, "band_gap_eV": 0.0, "band_gap_with_spin_orbit_eV": 0.0, "magnetic_order": "none"}, "notes_on_the_results": {"notes": ["In so narrow a gap the coupling may have inverted the bands, which this calculation doesn't check.", "The remaining notes are on the crystal's structure and ground state.", "The crystal lies 94 meV per atom above another structure of this formula, one from Alexandria in space group P3m1.", "The ground state's bands, in r²SCAN, touch or overlap only slightly, and that functional can close a real gap."]}, "run_times": {"this_property": ["HSE06 single point with band energies, 5 runs (8 atoms, 147 k-points): from 19 s (bands at 1 k-point) to 36 s (bands at 5 k-points) on 16 vCPUs (Intel Xeon), summing to 2.2 min.", "HSE06+SOC single point with band energies, 3 runs (8 atoms, 147 k-points): from 2.8 min (bands at 2 k-points) to 5.2 min (bands at 5 k-points) on 16 vCPUs (Intel Xeon), summing to 12 min.", "Together these used 3.8 vCPU-hours."]}}